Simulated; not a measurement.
{"film": "amorphous Ga₂O₃", "defect": "a proton", "series": "Protons in whole cells of amorphous In–Ga–Zn oxides, from film to film", "method": "Plane-wave PAW DFT in our DFT code, at the one k-point (¼, ¼, ¼) and at the film's own fixed lattice. r²SCAN found the structures, with the middle of a smooth cutoff at 330 eV in the searches and then at 540 eV. HSE06, DD-PBE0 and HISS are single points at those structures, at 510 eV. DD-PBE0 has 1/ε∞ = 0.307 of exact exchange, by the film's calculated ε∞, and HISS is a double range-separated hybrid. An even number of electrons was relaxed without spin, and then tested for a lower magnetic state in r²SCAN, but not in the hybrids. \"HSE06, relaxed\" has each structure converged again in HSE06. The search alone was at the k-point (½, ½, ½). A site is named by the metals about its O in the perfect film. The proton was relaxed from three starts on every O, and from more on the lower ones, with no anneal of the film. The hydride was relaxed in holes throughout the cell, and again about the lowest. A minimum or a hop wasn't kept if its atoms that move over 0.5 Å are 20 or more, and form a chain across the cell, and so join their own images. A glass can relax for good when it's disturbed. So at low or limiting minima the defect was undone and the film relaxed, and any gain of over 0.05 eV was added back there, and at each minimum that is nearer to that film than to the first. That test can miss a gain, so a low site may still owe some of its depth to one. It can also find a gain that a form hadn't taken, which puts that form too high. At −1, H was also searched throughout the cell as a hydroxyl beside two electrons that metals trap, mostly by drawing two metals together as the O between them made way. That search was at (¼, ¼, ¼), and passed over any form whose undoing left the glass itself lower. Each such form has its own correction for images. It had no hops, so how fast it arises is unknown. Hops between those minima were then tried in rounds, the likeliest to carry the flow first, by nudged elastic bands or from guessed saddles, and each saddle was converged and relaxed down both sides. It gets the lesser of their gains, and lies no lower than either. A converged elastic band also joins its own ends, at its top, and a low one that failed to was run longer, with twice the images. A band can step over a narrow saddle or a gain, or pass through a minimum or a hop that spans the cell, and so may join its ends too low. The search paired only minima whose O lie within 3.5 Å in the perfect film, and tried at most two hops between two O. But the film can shift two O together, so a last stage also allowed pairs whose O lie further apart, and any hop that was guessed to be low. It tried those that were likely to lower the way across, in up to six rounds. The long-range barrier is the top of the lowest way that was found from a site to its own periodic image, over the cell's lowest site, without the zero-point energy. The diffusivity D is that of one defect in equilibrium on the whole periodic network, as the mean of three axes. The search aims at the lowest way in any direction, so D is often that of one channel, which repeats from cell to cell. Rates are from harmonic transition-state theory with quantum modes and no thermal expansion, times Skodje and Truhlar's tunnelling factor for a parabolic barrier. A prefactor is one saddle's rate divided by exp(−barrier/kT), so it includes the zero-point energy, which the barrier leaves out. Every method's rate has r²SCAN's prefactor, in which any other mode within 15 cm⁻¹ of zero counts as 15. The modes are the whole cell's, at the search's settings. A site's share of the time includes its vibrations' free energy, and a rate from the lowest site counts only for that site's share. Only the sites and saddles that matter most were converged at 540 eV, and have their own hybrids and modes. The rest keep the search's energies, moved as those moved on average, though a hybrid can reorder them by a few tenths of an eV. A linear fit of ours, of the hybrids' energies to interatomic distances, then picked any further minima of charge +1 that a hybrid might put under the lowest, and up to three of those were converged too. One was passed over if it lay in another relaxed film, or if its own or a neighbour's undoing showed a gain in r²SCAN, or by that fit one of over half its depth in a hybrid. No value is the fit's. It also picked saddles to converge, where their assumed heights made a hybrid's way across seem too low or too high. A step's free energy is never taken as lower than that of either end. Where unconverged minima more than halved D in that way, the weightiest were converged too. A missed hop would make D too low, and a missed deeper site too high. A real film also has rarer and deeper sites than one cell, and other defects that trap, so fewer defects should move more slowly there. A formation energy has the Fermi level at the same method's conduction edge, with the atoms at rest, counts O from ½O₂ and H from ½H₂, and has Kumagai and Oba's correction for a charge's images, as the mean over the cell's converged structures at that charge. The level is the Fermi level at which the lowest forms that were found at the two charges tie, wherever they lie in the cell. It's counted from that edge, so one in the gap is negative. D at the edge is for the Fermi level at the conduction edge, if the proton freely becomes the cell's lowest hydride or, where that was searched, its lowest hydroxyl beside two trapped electrons, which are assumed not to move. It counts H's own three modes in each. A hydride can in fact hop, which may raise it by several decades where the (+1/−1) level is in the gap, while a lower form at −1 would lower it. In, Ga and Zn count as bonded to O within 2.65, 2.35 and 2.5 Å, and to H within 2.45, 2.2 and 2.25. A bond to O is broken or made if it passes that by 0.15 Å on both sides.", "film's_making": "The film is modelled by 8 cubic, periodic and stoichiometric cells of 180 atoms, with no surface and no hydrogen of their own. A learned potential cooled each from a melt, at 10 K/ps from 1,900 to 700 K, at no pressure. r²SCAN relaxed the cells to zero pressure, though a cube keeps a shear stress of about 1 GPa, and aged them: it put a vacancy (neutral, and +2) or a proton at each O, or a hydride beside each metal atom, relaxed, undid that and relaxed again, and kept any form that was over 0.04 eV lower with no O–O or metal–metal bond. A wider search can still find lower ones. A sputtered or ALD film isn't made so, and its structure may differ.", "known_errors": "In six cells of different compositions, r²SCAN's search went on with more starts at every O and about 70% more hops, but within its limits on which minima it pairs. That moved the barrier by at most 0.04 eV (3%), and D at 300 °C by at most 0.4 of a decade. An anneal by a learned potential, of 32 ps at up to 900 K, then led to a deeper site in two, by 0.12 and 0.18 eV (9 and 15% of the barrier, and about a decade in D), or in all six, by up to 0.5, if changes that span the cell count. In 14 cells the lowest site and the two weightiest saddles were converged again in a cell eight times as large, in r²SCAN at the lower cutoff and with no new search. The heights of 27 saddles moved by 0.12 eV (root mean square; 9% of the mean barrier), and by up to 0.3, while 1 didn't converge. None of those cells was of lowered density. Some of a site's depth in a hybrid may be a gain of the film's that r²SCAN lacks. The remaining tests were of single hops in such films. At the full cutoff and with opposite finite differences, 12 hops' r²SCAN prefactors moved by 0.08 of a decade (root mean square; 20%), but the harmonic approximation itself wasn't tested. At the same structures, 31 r²SCAN barriers differed in VASP by 0.05 eV (root mean square; 6%). Against the RPA at the same structures, 36 barriers of defects with H were on average 12% lower in r²SCAN, and 7 to 8% in HSE06 and DD-PBE0, while HISS's scattered by 12%. For 24 of bare vacancies, the root mean square difference was 5% in HSE06 and DD-PBE0, 10% in r²SCAN and 14% in HISS.", "lab_check": "For H⁺ in crystalline In₂O₃, HSE06's diffusivity at 450 °C was 6 times the measured one, within our bar of 30 times, but its activation energy was 44% (0.21 eV) too high, which misses our bar of 25%. In amorphous InGaZnO₄, HSE06's diffusivity (a geometric mean of eight cells) was off from four measured ones by a factor of 12 (from the logarithms' root mean square), within the bar of 30, being about 12 times too low at 100 °C and 19 times too high at 400. Its activation energy was 54% (0.44 eV) over the slope through those four, which misses the bar of 25%, and the other methods' were 46 to 68% over. The search was widened after the first comparison, in which HSE06 had a factor of 14 and 61%. The four are from one study, by way of a later paper's figure, of films rich in H whose ratio we took to be 1:1:1, and don't lie on one line: deuterium's slope up to 200 °C is 0.89 eV, and H's from 300 °C is 1.29. In crystalline ZnO, where we set no bar as measured slopes disagree, HSE06's diffusivity at 300 °C was about 85 times two measured ones, which traps may lower. Models of films' anneals and transistors' drift that were built on like calculations have missed their tests against measurements.", "cell": {"name": "cell 1", "atoms": "Ga72 O108", "side_Å": 12.95, "film's_density_g/cm³": 5.26, "defects_per_cm³": "5e+20"}, "search": "481 relaxations and 396 tried hops gave 312 minima and 288 saddles that were kept. Of those, 5 sites and 3 tops were converged at 540 eV and kept, which in r²SCAN at 300 °C have 100% of the defect's time and 92% of the resistance. The main ones are given.", "lowest_sites": [{"site": "O 87 (Ga3)", "hydrogen": [{"nearest_O_Å": 0.965, "next_O_Å": 2.05, "between_those_O_Å": 2.89, "nearest_O's_metals": "Ga at 1.89 Å (5 O), Ga at 2.00 Å (6 O)", "Bader_charge_e": 0.6}], "film's_change": {"furthest_move": "Ga by 1.80 Å", "move_over_0.5_Å": "1 Ga and 2 O", "bonds_broken": "3 Ga–O", "bonds_made": "2 Ga–O"}, "over_the_lowest_eV": {"r²SCAN": 0.0, "HSE06": 0.0, "DD-PBE0": 0.01, "HISS": 0.08, "HSE06, relaxed": 0.0}, "share_of_the_defect's_time_in_r²SCAN": {"100 °C": "98%", "400 °C": "85%"}, "notes": ["This site came from another search of the cell, after the anneal that the known errors mention, and was added once this one had ended. No hop from it or form at −1 about it was tried here, so the long-range barrier and D hold only once it's in equilibrium with the other sites."]}, {"site": "O 77 (Ga3)", "hydrogen": [{"nearest_O_Å": 0.984, "next_O_Å": 1.7, "between_those_O_Å": 2.66, "nearest_O's_metals": "Ga at 1.89 Å (4 O), Ga at 2.02 Å (6 O)", "Bader_charge_e": 0.61}], "film's_change": {"furthest_move": "O by 0.91 Å", "move_over_0.5_Å": "3 O", "bonds_broken": "1 Ga–O"}, "over_the_lowest_eV": {"r²SCAN": 0.11, "HSE06": 0.03, "DD-PBE0": 0.0, "HISS": 0.0, "HSE06, relaxed": 0.03}, "share_of_the_defect's_time_in_r²SCAN": {"100 °C": "2%", "400 °C": "9%"}}], "lowest_way_across_in_r²SCAN": {"steps": 13, "sites": "O 156 (Ga3), O 75 (Ga3), O 167 (Ga4), O 113 (Ga3), O 125 (Ga3), O 77 (Ga3), O 175 (Ga3), O 158 (Ga3), O 107 (Ga2), O 156 (Ga3)"}, "limiting_steps": [{"step": "the proton moves to another O, with its O–H bond whole at the top", "top": "a saddle", "sites": ["Ga2", "Ga3"], "H_moves_Å": 2.22, "film's_change": {"furthest_move": "O by 0.71 Å", "move_over_0.5_Å": "3 O and 2 Ga", "bonds_broken": "2 Ga–O"}, "hydrogen": [{"nearest_O_Å": 0.971, "next_O_Å": 2.09, "between_those_O_Å": 2.7, "nearest_O's_metals": "Ga at 1.89 Å (4 O), Ga at 1.93 Å (4 O)", "Bader_charge_e": 0.59}], "atoms_within_3.5_Å_of_the_moving_H_xyz": "H 0.00 0.00 0.00; O 0.86 -0.37 0.28; O -0.71 -0.42 -1.93; Ga 0.25 -2.07 0.80; O -0.22 1.76 1.59; Ga 1.93 -0.51 -1.32; Ga 1.28 2.01 0.66; Ga -1.99 0.71 -1.38; O -1.52 -2.06 0.46; O -2.57 0.52 0.39; O 2.13 1.38 -1.06; O -0.92 -0.67 2.60; O 0.96 -2.72 -0.85; O -1.48 2.58 -0.91; Ga -0.36 -2.20 -2.21; Ga -2.55 -0.91 1.65; Ga -2.03 2.26 1.09", "imaginary_wavenumber_cm⁻¹": 173, "over_the_lowest_site_eV": {"r²SCAN": 1.48, "HSE06": 1.5, "DD-PBE0": 1.54, "HISS": 1.68, "HSE06, relaxed": 1.51}, "prefactor_from_r²SCAN's_lowest_site_THz": {"100 °C": 150.0, "200 °C": 130.0, "300 °C": 130.0, "400 °C": 120.0}, "share_of_the_network's_resistance_in_r²SCAN": {"100 °C": "97%", "400 °C": "81%"}, "sets_the_barrier_in": ["r²SCAN", "HSE06", "DD-PBE0", "HSE06, relaxed"]}, {"step": "the proton moves to another O", "top": "a saddle", "sites": ["Ga3", "Ga3"], "H_moves_Å": 2.23, "film's_change": {"furthest_move": "O by 0.59 Å", "move_over_0.5_Å": "1 O", "bonds_broken": "1 Ga–O", "bonds_made": "1 Ga–O"}, "hydrogen": [{"nearest_O_Å": 1.197, "next_O_Å": 1.26, "between_those_O_Å": 2.39, "nearest_O's_metals": "Ga at 1.85 Å (4 O), Ga at 2.05 Å (6 O), Ga at 2.27 Å (5 O)", "Bader_charge_e": 0.6}], "atoms_within_3.5_Å_of_the_moving_H_xyz": "H 0.00 0.00 0.00; O 1.19 0.09 0.10; O -1.18 0.22 0.37; Ga -0.12 1.68 1.05; Ga 1.44 -1.63 0.72; O -0.30 -2.06 1.37; Ga -2.15 -0.02 -1.32; O -0.83 0.89 -2.28; Ga -1.41 -0.66 2.22; O -1.43 -1.78 -1.47; O -0.78 2.80 -0.21; O -0.43 0.98 2.72; Ga 2.65 1.49 -0.23; O 1.64 2.19 1.45; Ga -0.94 -2.96 -0.14; Ga 0.01 2.58 -1.90; O 1.75 -2.55 -0.85; O 1.75 2.03 -1.94", "imaginary_wavenumber_cm⁻¹": 1000, "over_the_lowest_site_eV": {"r²SCAN": 1.78, "HSE06": 1.82, "DD-PBE0": 1.88, "HISS": 2.05, "HSE06, relaxed": 1.82}, "prefactor_from_r²SCAN's_lowest_site_THz": {"100 °C": 5900.0, "200 °C": 2000.0, "300 °C": 1000.0, "400 °C": 680.0}, "share_of_the_network's_resistance_in_r²SCAN": {"100 °C": "0%", "400 °C": "3%"}}, {"step": "the proton moves to another O", "top": "a saddle", "sites": ["Ga3", "Ga3"], "H_moves_Å": 1.12, "film's_change": {"furthest_move": "Ga by 0.63 Å", "move_over_0.5_Å": "1 Ga and 2 O", "bonds_broken": "1 Ga–O"}, "hydrogen": [{"nearest_O_Å": 1.179, "next_O_Å": 1.24, "between_those_O_Å": 2.38, "nearest_O's_metals": "Ga at 1.85 Å (4 O), Ga at 2.06 Å (6 O), Ga at 2.11 Å (6 O)", "Bader_charge_e": 0.63}], "atoms_within_3.5_Å_of_the_moving_H_xyz": "H 0.00 0.00 0.00; O -0.30 1.03 0.50; O 0.69 -0.86 -0.57; Ga 1.23 1.66 -0.34; O -1.10 -1.23 1.64; Ga 0.05 -2.49 -0.16; Ga -0.76 0.51 2.49; Ga -2.21 1.66 0.08; O -2.74 -0.07 -0.59; Ga 1.52 -0.95 -2.25; O 1.85 0.94 -2.05; O 2.71 1.06 0.54; Ga -2.06 0.12 -2.32; O -1.60 1.99 -1.85; O -0.78 -1.00 -2.92; O -1.73 -2.65 -0.48; Ga -2.75 -1.50 0.69; O 1.01 0.02 3.14; O -2.52 1.20 1.90; Ga 2.58 0.29 2.26", "imaginary_wavenumber_cm⁻¹": 649, "over_the_lowest_site_eV": {"r²SCAN": 1.4, "HSE06": 1.43, "DD-PBE0": 1.51, "HISS": 1.7, "HSE06, relaxed": 1.44}, "prefactor_from_r²SCAN's_lowest_site_THz": {"100 °C": 16000.0, "200 °C": 6700.0, "300 °C": 3800.0, "400 °C": 2600.0}, "share_of_the_network's_resistance_in_r²SCAN": {"100 °C": "0%", "400 °C": "3%"}, "sets_the_barrier_in": ["HISS"]}], "long-range_barrier_eV": {"r²SCAN": 1.48, "HSE06": 1.5, "DD-PBE0": 1.54, "HISS": 1.7, "HSE06, relaxed": 1.51}, "its_range_across_methods": {"eV": 0.22, "percent_of_their_mean": 14}, "that_barrier_plus_the_lowest_site's_formation_energy_eV": {"r²SCAN": 1.0, "HSE06": 1.27, "DD-PBE0": 1.83, "HISS": 1.76, "HSE06, relaxed": 1.3}, "level_(+1/−1)_between_the_lowest_forms,_with_H⁻_alone_at_−1,_from_the_conduction_edge_eV": {"r²SCAN": 0.49, "HSE06": 0.27, "DD-PBE0": -0.28, "HISS": -0.12, "HSE06, relaxed": 0.24}, "that_level_with_the_lower_of_H⁻_and_a_hydroxyl_beside_two_trapped_electrons_eV": {"r²SCAN": 0.4, "HSE06": 0.13, "DD-PBE0": -0.38, "HISS": -0.19, "HSE06, relaxed": 0.1}, "methods_agree_on_that_one's_sign": false, "diffusivity": {"100 °C": {"log10_of_D_in_cm²/s": {"r²SCAN": -20.1, "DD-PBE0": -21.1, "HISS": -22.6, "HSE06, relaxed": -20.6}, "range_in_decades": 2.4, "log10_of_D_at_the_edge": {"r²SCAN": -20.1, "DD-PBE0": -31.3, "HISS": -27.8, "HSE06, relaxed": -20.6}, "proton's_over_deuteron's_in_r²SCAN": 1.1}, "200 °C": {"log10_of_D_in_cm²/s": {"r²SCAN": -16.0, "HSE06": -16.3, "DD-PBE0": -16.8, "HISS": -17.9, "HSE06, relaxed": -16.3}, "range_in_decades": 1.9, "log10_of_D_at_the_edge": {"r²SCAN": -16.0, "HSE06": -16.3, "DD-PBE0": -24.8, "HISS": -22.1, "HSE06, relaxed": -16.3}, "proton's_over_deuteron's_in_r²SCAN": 1.1}, "300 °C": {"log10_of_D_in_cm²/s": {"r²SCAN": -13.2, "HSE06": -13.5, "DD-PBE0": -13.9, "HISS": -14.9}, "range_in_decades": 1.6, "log10_of_D_at_the_edge": {"r²SCAN": -13.2, "HSE06": -13.5}, "proton's_over_deuteron's_in_r²SCAN": 1.2}, "400 °C": {"log10_of_D_in_cm²/s": {"r²SCAN": -11.3, "HSE06": -11.6, "DD-PBE0": -11.9, "HISS": -12.7, "HSE06, relaxed": -11.6}, "range_in_decades": 1.4, "log10_of_D_at_the_edge": {"r²SCAN": -11.3, "HSE06": -11.6, "DD-PBE0": -17.5, "HISS": -15.7, "HSE06, relaxed": -11.6}, "proton's_over_deuteron's_in_r²SCAN": 1.2}}, "Arrhenius_fit_of_D": {"activation_energy_eV": {"r²SCAN": 1.46, "HSE06": 1.48, "DD-PBE0": 1.52, "HISS": 1.64, "HSE06, relaxed": 1.49}, "log10_of_D0_in_cm²/s": {"r²SCAN": -0.4, "HSE06": -0.5, "DD-PBE0": -0.5, "HISS": -0.4, "HSE06, relaxed": -0.5}}, "notes": ["The defect was undone at 41 minima of charge +1, and the film gained under 0.05 eV at each, in r²SCAN."], "run_times": ["rough r²SCAN relaxations of a search, in our DFT code, 46 runs (180 atoms): 7 to 21 s each on one H200.", "rough r²SCAN searches for saddles, from guesses or nudged elastic bands, with their descents, in our DFT code, 132 runs (181 atoms): 22 to 181 s each on one H200.", "rough r²SCAN relaxations of a search, in our DFT code (180 atoms): 10 s on one H100.", "r²SCAN relaxation and single point, in our DFT code, 4 runs (181 atoms): 12 to 14 s each on one H200.", "single points in HSE06, DD-PBE0, HISS, with the search for lower states, in our DFT code, 7 runs (181 atoms): 37 to 48 s each on one H200.", "HSE06 relaxation and single point, in our DFT code, 4 runs (181 atoms): 21 to 25 s each on one H200.", "the whole cell's rough r²SCAN force constants, by finite differences, in our DFT code, 7 runs (181 atoms): 124 to 140 s each on one H200.", "r²SCAN saddle search and single point, in our DFT code, 3 runs (181 atoms): 14 to 17 s each on one H200.", "HSE06 saddle search and single point, in our DFT code, 3 runs (181 atoms): 24 to 28 s each on one H200.", "the molecule H₂ in each method, in our DFT code (2 atoms): 47 s on one H200.", "r²SCAN relaxation and single point, in our DFT code, 2 runs (180 to 181 atoms): 22 to 23 s each on one H100.", "single points in HSE06, DD-PBE0, HISS, with the search for lower states, in our DFT code, 2 runs (180 to 181 atoms): 37 to 46 s each on one H100.", "HSE06 relaxation and single point, in our DFT code (181 atoms): 25 s on one H100.", "the whole cell's rough r²SCAN force constants, by finite differences, in our DFT code (181 atoms): 192 s on one H100."]}